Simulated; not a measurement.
{"formula": "Rb3K2TlBr6", "space_group": "C2/m", "property": "Bader charges", "method": {"name": "r²SCAN+rVV10, with Bader's analysis of the density", "program": "our DFT code", "known_error": "In our tests on over 100 crystals, our DFT code's and VASP's mean charges of an element differed by 0.01 e in the median, and by about 0.3 e at most, in perchlorates, where our DFT code's match a calculation with all the electrons."}, "notes": ["Sites are numbered by element in the order of the structure's list, and are given only where an element's atoms differ by 0.05 e or more.", "A Bader charge is not an oxidation state: in a salt it's usually smaller, and in an alloy it also counts how the atoms share the space.", "Our own script averages the atoms' charges, and gives any maximum of the density on a bond between two like atoms of a non-metal or metalloid to those atoms.", "The values leave out spin–orbit coupling.", "The remaining notes are on the crystal's structure and ground state.", "Without spin–orbit coupling, the gap in r²SCAN+rVV10 of a halide of Tl or Pb is typically about 10% too narrow.", "With spin–orbit coupling a gap in r²SCAN+rVV10 is usually too narrow, so it needn't be nearer the real one than the gap without."], "structure": {"cell": {"a": 20.643, "b": 4.736, "c": 9.49, "beta": 103.11}, "sites": [["Rb", "2a", 0, 0, 0], ["Rb", "4i", 0.3349, 0, 0.6655], ["K", "4i", 0.3327, 0, 0.1654], ["Tl", "2c", 0, 0, 0.5], ["Br", "4i", 0.1656, 0, 0.5928], ["Br", "4i", 0.1692, 0, 0.0774], ["Br", "4i", 0.496, 0, 0.2527]], "relaxed_in": "r²SCAN+rVV10", "starting_structure": "a calculated one from the Alexandria database"}, "values": {"mean_charges_e": {"Rb": 0.83, "K": 0.84, "Tl": 0.67, "Br": -0.81}, "charges_of_unlike_sites_e": {"Br1": -0.81, "Br2": -0.84, "Br3": -0.78}, "mean_basin_volumes_Å3": {"Rb": 29.3, "K": 22.3, "Tl": 33.8, "Br": 47.0}}, "ground_state": {"method": "r²SCAN+rVV10", "program": "our DFT code", "energy_above_hull_meV_per_atom": 10, "magnetic_order": "none"}, "run_times": {"this_property": ["Our DFT code, r²SCAN+rVV10 single point with Bader charges (12 atoms, 96 k-points): 16 s on 16 vCPUs (Intel Xeon)."]}}